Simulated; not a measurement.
{"material": "In(101) on ZrSiO₄(100) (zircon structure)", "family": "metal films on oxides and halides", "design": {"metal": "In(101)", "substrate": "ZrSiO4(100)"}, "interface": "In(101) on ZrSiO₄(100) (zircon structure)", "metal_structure": "body-centred tetragonal", "model": "A clean film on a clean face, at 0 K. It is strained to a common cell with at least six of its atoms to a layer, and never to a smaller one or a multiple of that, even where the two lattices match, so it usually meets the face at many different sites. The work of adhesion is the work to part them, or twice the metal's surface energy if that is less. The contact angle follows from it by the Young–Dupré equation.", "method": "r²SCAN+rVV10 with PAW at 450 eV, in the DFT code. The learned potential PET-MAD searched for the face's reconstruction and the film's placing, and DFT relaxed the lowest that it found, with the ceramic's lower half held and the film's outer layers rigid. There is no dipole correction. Each material's crystal and surface energy, and an insulator's band edges, were calculated once beforehand, and aren't among this design's timed runs.", "check_against_measurements": {"summary": "The work of adhesion was compared with published wetting, mostly read at second hand (Harding 1970, Ogino 1973, Li 1992, Gladkikh 2015, and others). Nearly all is of liquid drops, whose works were divided by 0.78, the median ratio of the liquids' measured tensions to the calculated surface energies. On 46 pairs, changes were 0.73 J/m² off, against 0.84 for predicting none, but changes of substrate alone were no better than predicting none, and Fe, Co and Ni on silica came out about 1 J/m² too low. So the least change is supported only for a change of metal. A single contact angle, fitted to all pairs, does better, at 0.60. Pairs that reacted in the laboratory were left out, though some are allowed here, such as Ti on MgO. The angle was not scored, and the height and the barrier are unchecked. Three pairs that were found later, on Y₂O₃ and BaTiO₃, were missed by 0.4 to 0.6 J/m², and leave those figures nearly as they are. Only 16 of the listed crystals were compared, so the rest are unchecked, as are films of Sb, Bi and compounds.", "properties": {"work of adhesion": {"bar": "missed, with an error in a change of 0.73 J/m² where at most 0.45 was allowed, and 73% of signs right where 80% were needed", "least_change_taken_as_resolved": "0.8 J/m²"}}, "failed": {"a work of adhesion's change between two substrates": "an error in a change of 0.68 J/m², against a bar of 0.45 and 0.60 for predicting no change"}}, "caution": "Some of these results are doubtful; see the notes after them.", "work_of_adhesion_J_per_m2": 0.56, "work_to_part_J_per_m2": 0.56, "work_to_part_before_sides_relax_J_per_m2": 0.79, "work_to_part_by_PET_MAD_J_per_m2": 0.35, "given_back_as_sides_relax_J_per_m2": {"film": 0.11, "ceramic": 0.13}, "contact_angle_degrees": 85, "metal_surface_energy_J_per_m2": 0.52, "ceramic_surface_energy_mean_of_both_faces_J_per_m2": 1.28, "first_layer_above_highest_ceramic_atom_angstrom": 2.29, "first_layer_to_nearest_ceramic_atom": {"In–O": {"least_angstrom": 2.32, "mean_angstrom": 3.01, "film_atoms": 13, "film_atoms_near_the_least": 6, "near_means_within_angstrom": 0.35}, "In–Zr": {"least_angstrom": 3.25, "mean_angstrom": 3.91, "film_atoms": 13, "film_atoms_near_the_least": 2, "near_means_within_angstrom": 0.35}, "In–Si": {"least_angstrom": 3.58, "mean_angstrom": 3.86, "film_atoms": 13, "film_atoms_near_the_least": 8, "near_means_within_angstrom": 0.35}}, "in_the_top_angstrom_of_a_cell_of_the_bare_face": "2 O", "area_angstrom2": 118.6, "film_principal_strains": [-0.0025, -0.0373], "angle_as_laid_between_film_shortest_in_plane_bond_and_face_shortest_repeat_degrees": 54.1, "k_mesh": [3, 2, 1], "electron_barrier_with_HSE06_edges_eV": 1.67, "ceramic_HSE06_gap_on_its_mesh_eV": 6.51, "barrier_range_over_the_middle_atoms_eV": 0.38, "barrier_definition": "The bulk's HSE06 conduction edge, lined up on the electrostatic potential at the slab's middle atoms, less the slab's r²SCAN+rVV10 Fermi level. The range is the span of those atoms' line-ups. That span is between single sites of a thin, relaxed slab, and isn't the mean's error. In 173 test designs the innermost atoms alone moved the mean by at most about 0.25 eV.", "bulk_HSE06_and_r2SCAN_edges_seconds_on_16_CPUs": 24, "structure_relaxed_by_PET_MAD": {"cell_angstrom": [[5.982, 6.607, 0.0], [-11.965, 6.607, 0.0], [0.0, 0.0, 30.686]], "elements": ["O", "O", "O", "O", "O", "O", "Zr", "Zr", "Zr", "Si", "Si", "Si", "O", "O", "O", "O", "O", "O", "Zr", "Zr", "Zr", "Si", "Si", "Si", "O", "O", "O", "O", "O", "O", "O", "O", "O", "O", "O", "O", "O", "O", "O", "O", "O", "O", "Zr", "Zr", "Zr", "Si", "Si", "Si", "O", "O", "O", "O", "O", "O", "Zr", "Zr", "Zr", "Si", "Si", "Si", "O", "O", "O", "O", "O", "O", "O", "O", "O", "O", "O", "O", "O", "O", "O", "O", "O", "O", "Zr", "Zr", "Zr", "Si", "Si", "Si", "O", "O", "O", "O", "O", "O", "Zr", "Zr", "Zr", "Si", "Si", "Si", "O", "O", "O", "O", "O", "O", "O", "O", "O", "O", "O", "O", "In", "In", "In", "In", "In", "In", "In", "In", "In", "In", "In", "In", "In", "In", "In", "In", "In", "In", "In", "In", "In", "In", "In", "In", "In", "In", "In", "In", "In", "In", "In", "In", "In", "In", "In", "In", "In", "In", "In", "In", "In", "In", "In", "In", "In", "In", "In", "In", "In", "In", "In", "In"], "positions_angstrom": [[-3.484, 8.258, 5.501], [-9.466, 8.258, 5.501], [2.499, 8.258, 5.501], [-8.482, 4.954, 5.5], [3.483, 4.954, 5.5], [-2.5, 4.954, 5.5], [-6.802, 4.954, 6.722], [-6.802, 11.561, 6.722], [-0.82, 4.954, 6.722], [-2.278, 8.258, 6.563], [-8.261, 8.258, 6.563], [-2.278, 1.65, 6.563], [-1.14, 9.449, 6.546], [-7.123, 9.449, 6.546], [-1.14, 2.841, 6.546], [-1.139, 7.068, 6.547], [-7.122, 7.068, 6.547], [4.843, 7.068, 6.547], [-5.164, 8.258, 6.723], [0.819, 1.65, 6.723], [0.819, 8.258, 6.723], [-3.704, 11.56, 6.563], [2.278, 4.953, 6.563], [-3.704, 4.953, 6.563], [-10.824, 6.144, 6.547], [1.141, 6.144, 6.547], [-4.842, 6.144, 6.547], [-4.843, 10.371, 6.546], [1.14, 3.763, 6.546], [-4.843, 3.763, 6.546], [-3.259, 8.258, 7.91], [-9.242, 8.258, 7.91], [2.723, 8.258, 7.91], [-8.704, 4.954, 7.909], [3.261, 4.954, 7.909], [-2.722, 4.954, 7.909], [-6.319, 4.955, 8.768], [-6.319, 11.562, 8.768], [-0.337, 4.955, 8.768], [-5.646, 8.26, 8.768], [0.336, 1.653, 8.768], [0.336, 8.26, 8.768], [-3.739, 8.259, 9.986], [-9.722, 8.259, 9.986], [2.243, 8.259, 9.986], [-5.235, 11.563, 9.986], [0.748, 4.956, 9.986], [-5.235, 4.956, 9.986], [-10.146, 6.174, 9.986], [1.818, 6.174, 9.986], [-4.164, 6.174, 9.986], [-4.164, 10.345, 9.986], [1.818, 3.737, 9.986], [-4.164, 3.737, 9.986], [-8.226, 4.956, 9.986], [3.739, 4.956, 9.986], [-2.244, 4.956, 9.986], [-0.748, 8.259, 9.986], [-6.73, 8.259, 9.986], [-0.748, 1.652, 9.986], [-1.819, 9.478, 9.986], [-7.801, 9.478, 9.986], [-1.819, 2.87, 9.986], [-1.819, 7.041, 9.986], [-7.801, 7.041, 9.986], [4.164, 7.041, 9.986], [-6.296, 4.961, 11.233], [-6.294, 11.564, 11.235], [-0.316, 4.96, 11.232], [-5.667, 8.26, 11.232], [0.313, 1.647, 11.234], [0.316, 8.26, 11.234], [-3.296, 8.25, 12.099], [-9.28, 8.257, 12.091], [2.685, 8.253, 12.1], [-8.671, 4.961, 12.1], [3.303, 4.969, 12.101], [-2.688, 4.962, 12.103], [-6.74, 4.959, 13.258], [-6.742, 11.563, 13.261], [-0.761, 4.958, 13.265], [-2.258, 8.262, 13.36], [-8.243, 8.259, 13.354], [-2.264, 1.656, 13.366], [-1.155, 9.47, 13.353], [-7.139, 9.467, 13.365], [-1.151, 2.856, 13.372], [-1.144, 7.064, 13.398], [-7.131, 7.059, 13.37], [4.826, 7.056, 13.389], [-5.214, 8.263, 13.266], [0.762, 1.654, 13.264], [0.769, 8.264, 13.272], [-3.711, 11.566, 13.375], [2.269, 4.956, 13.365], [-3.71, 4.96, 13.381], [-10.81, 6.157, 13.397], [1.161, 6.16, 13.389], [-4.823, 6.163, 13.407], [-4.823, 10.363, 13.392], [1.161, 3.753, 13.357], [-4.826, 3.761, 13.395], [-3.393, 8.276, 14.513], [-9.386, 8.254, 14.499], [2.587, 8.283, 14.52], [-8.541, 4.966, 14.514], [3.404, 4.942, 14.521], [-2.559, 4.963, 14.518], [-5.545, 19.723, 16.779], [-5.766, 16.758, 16.679], [-0.542, 20.469, 16.749], [-6.409, 22.539, 16.704], [-8.45, 18.364, 16.835], [-9.181, 15.306, 16.801], [-9.293, 21.443, 16.79], [-11.451, 18.726, 16.888], [-11.58, 24.294, 16.837], [-12.433, 21.503, 16.688], [-14.624, 18.235, 16.817], [-2.825, 17.99, 16.782], [-15.413, 21.284, 16.764], [-5.37, 17.13, 19.697], [-6.714, 14.129, 19.763], [-2.117, 17.715, 19.788], [-7.124, 19.736, 19.659], [-8.561, 16.678, 19.784], [-3.95, 20.225, 19.641], [-10.353, 19.252, 19.772], [-11.762, 16.184, 19.702], [-12.203, 21.827, 19.68], [-13.536, 18.77, 19.746], [-8.97, 22.276, 19.798], [-15.422, 21.252, 19.837], [-10.811, 24.831, 19.745], [-3.736, 18.362, 22.487], [-5.117, 15.313, 22.487], [-0.515, 18.871, 22.487], [-5.577, 20.904, 22.487], [-6.958, 17.854, 22.487], [-8.338, 14.804, 22.487], [-8.798, 20.395, 22.487], [-10.179, 17.346, 22.487], [-10.639, 22.937, 22.487], [-12.02, 19.887, 22.487], [-13.4, 16.838, 22.487], [-13.861, 22.428, 22.487], [-15.241, 19.379, 22.487], [-5.573, 18.925, 25.186], [-6.953, 15.875, 25.186], [-2.352, 19.433, 25.186], [-7.414, 21.466, 25.186], [-8.794, 18.417, 25.186], [-10.175, 15.367, 25.186], [-10.635, 20.958, 25.186], [-12.016, 17.908, 25.186], [-12.476, 23.499, 25.186], [-13.856, 20.45, 25.186], [-9.254, 24.007, 25.186], [-3.732, 16.384, 25.186], [-17.078, 19.941, 25.186]]}, "structure_relaxed_by_DFT": {"cell_angstrom": [[5.982, 6.607, 0.0], [-11.965, 6.607, 0.0], [0.0, 0.0, 30.686]], "elements": ["O", "O", "O", "O", "O", "O", "Zr", "Zr", "Zr", "Si", "Si", "Si", "O", "O", "O", "O", "O", "O", "Zr", "Zr", "Zr", "Si", "Si", "Si", "O", "O", "O", "O", "O", "O", "O", "O", "O", "O", "O", "O", "O", "O", "O", "O", "O", "O", "Zr", "Zr", "Zr", "Si", "Si", "Si", "O", "O", "O", "O", "O", "O", "Zr", "Zr", "Zr", "Si", "Si", "Si", "O", "O", "O", "O", "O", "O", "O", "O", "O", "O", "O", "O", "O", "O", "O", "O", "O", "O", "Zr", "Zr", "Zr", "Si", "Si", "Si", "O", "O", "O", "O", "O", "O", "Zr", "Zr", "Zr", "Si", "Si", "Si", "O", "O", "O", "O", "O", "O", "O", "O", "O", "O", "O", "O", "In", "In", "In", "In", "In", "In", "In", "In", "In", "In", "In", "In", "In", "In", "In", "In", "In", "In", "In", "In", "In", "In", "In", "In", "In", "In", "In", "In", "In", "In", "In", "In", "In", "In", "In", "In", "In", "In", "In", "In", "In", "In", "In", "In", "In", "In", "In", "In", "In", "In", "In", "In"], "positions_angstrom": [[-3.484, 8.258, 5.501], [-9.466, 8.258, 5.501], [2.499, 8.258, 5.501], [-8.482, 4.954, 5.5], [3.483, 4.954, 5.5], [-2.5, 4.954, 5.5], [-6.802, 4.954, 6.722], [-6.802, 11.561, 6.722], [-0.82, 4.954, 6.722], [-2.278, 8.258, 6.563], [-8.261, 8.258, 6.563], [-2.278, 1.65, 6.563], [-1.14, 9.449, 6.546], [-7.123, 9.449, 6.546], [-1.14, 2.841, 6.546], [-1.139, 7.068, 6.547], [-7.122, 7.068, 6.547], [4.843, 7.068, 6.547], [-5.164, 8.258, 6.723], [0.819, 1.65, 6.723], [0.819, 8.258, 6.723], [-3.704, 11.56, 6.563], [2.278, 4.953, 6.563], [-3.704, 4.953, 6.563], [-10.824, 6.144, 6.547], [1.141, 6.144, 6.547], [-4.842, 6.144, 6.547], [-4.843, 10.371, 6.546], [1.14, 3.763, 6.546], [-4.843, 3.763, 6.546], [-3.259, 8.258, 7.91], [-9.242, 8.258, 7.91], [2.723, 8.258, 7.91], [-8.704, 4.954, 7.909], [3.261, 4.954, 7.909], [-2.722, 4.954, 7.909], [-6.319, 4.955, 8.768], [-6.319, 11.562, 8.768], [-0.337, 4.955, 8.768], [-5.646, 8.26, 8.768], [0.336, 1.653, 8.768], [0.336, 8.26, 8.768], [-3.739, 8.259, 9.986], [-9.722, 8.259, 9.986], [2.243, 8.259, 9.986], [-5.235, 11.563, 9.986], [0.748, 4.956, 9.986], [-5.235, 4.956, 9.986], [-10.146, 6.174, 9.986], [1.818, 6.174, 9.986], [-4.164, 6.174, 9.986], [-4.164, 10.345, 9.986], [1.818, 3.737, 9.986], [-4.164, 3.737, 9.986], [-8.226, 4.956, 9.986], [3.739, 4.956, 9.986], [-2.244, 4.956, 9.986], [-0.748, 8.259, 9.986], [-6.73, 8.259, 9.986], [-0.748, 1.652, 9.986], [-1.819, 9.478, 9.986], [-7.801, 9.478, 9.986], [-1.819, 2.87, 9.986], [-1.819, 7.041, 9.986], [-7.801, 7.041, 9.986], [4.164, 7.041, 9.986], [-6.313, 4.961, 11.2], [-6.311, 11.57, 11.204], [-0.328, 4.962, 11.206], [-5.649, 8.26, 11.198], [0.33, 1.645, 11.201], [0.336, 8.255, 11.202], [-3.285, 8.232, 12.054], [-9.285, 8.258, 12.037], [2.696, 8.246, 12.062], [-8.678, 4.957, 12.051], [3.3, 4.995, 12.061], [-2.687, 4.979, 12.066], [-6.742, 4.961, 13.243], [-6.743, 11.56, 13.257], [-0.76, 4.96, 13.271], [-2.239, 8.266, 13.31], [-8.233, 8.26, 13.293], [-2.247, 1.658, 13.329], [-1.148, 9.48, 13.246], [-7.147, 9.478, 13.259], [-1.14, 2.86, 13.294], [-1.125, 7.067, 13.358], [-7.144, 7.047, 13.259], [4.843, 7.059, 13.352], [-5.202, 8.265, 13.299], [0.784, 1.657, 13.258], [0.791, 8.274, 13.289], [-3.703, 11.57, 13.343], [2.28, 4.962, 13.343], [-3.703, 4.967, 13.355], [-10.802, 6.16, 13.352], [1.168, 6.161, 13.396], [-4.826, 6.158, 13.396], [-4.817, 10.37, 13.355], [1.18, 3.755, 13.296], [-4.811, 3.765, 13.327], [-3.355, 8.289, 14.476], [-9.38, 8.255, 14.437], [2.609, 8.294, 14.486], [-8.513, 4.97, 14.463], [3.437, 4.933, 14.48], [-2.541, 4.961, 14.481], [-5.399, 19.656, 17.032], [-5.743, 16.692, 16.568], [-0.308, 20.338, 16.762], [-6.172, 22.484, 16.482], [-8.405, 18.378, 16.879], [-8.968, 15.183, 16.835], [-9.101, 21.509, 16.779], [-11.435, 18.685, 17.122], [-11.504, 24.117, 16.908], [-12.262, 21.394, 16.362], [-14.552, 18.172, 16.842], [-2.752, 17.892, 16.814], [-15.213, 21.288, 16.762], [-5.271, 17.131, 19.589], [-6.573, 14.192, 19.711], [-1.998, 17.682, 19.814], [-7.009, 19.793, 19.702], [-8.467, 16.724, 19.781], [-3.737, 20.257, 19.71], [-10.233, 19.297, 19.828], [-11.66, 16.152, 19.506], [-12.057, 21.817, 19.358], [-13.454, 18.768, 19.744], [-8.894, 22.323, 19.796], [-15.268, 21.287, 19.816], [-10.766, 24.853, 19.746], [-3.836, 18.359, 22.373], [-5.216, 15.31, 22.373], [-0.614, 18.867, 22.373], [-5.676, 20.9, 22.373], [-7.057, 17.851, 22.373], [-8.438, 14.801, 22.373], [-8.898, 20.392, 22.373], [-10.278, 17.343, 22.373], [-10.739, 22.934, 22.373], [-12.119, 19.884, 22.373], [-13.5, 16.834, 22.373], [-13.96, 22.425, 22.373], [-15.34, 19.376, 22.373], [-5.672, 18.922, 25.072], [-7.053, 15.872, 25.072], [-2.451, 19.43, 25.072], [-7.513, 21.463, 25.072], [-8.893, 18.413, 25.072], [-10.274, 15.364, 25.072], [-10.734, 20.955, 25.072], [-12.115, 17.905, 25.072], [-12.575, 23.496, 25.072], [-13.956, 20.446, 25.072], [-9.354, 24.004, 25.072], [-3.831, 16.38, 25.072], [-17.177, 19.938, 25.072]]}, "notes_on_the_results": {"warnings": ["The first layer's atoms have moved sideways against one another by 0.7 Å in rms, so that layer has turned or rearranged under the rest of the film, and the results are for that structure. In PET-MAD this placing takes 0.35 J/m² to part, against a median of 0.35 for all 16."]}, "run_times": ["search of a film's placings with PET-MAD (160 atoms): 170 s on 16 vCPUs (Intel Xeon).", "r²SCAN+rVV10 relaxation of a slab, 5 runs (52 to 160 atoms): 56 to 678 s each on 16 vCPUs (AMD EPYC, Intel Xeon).", "r²SCAN+rVV10 levels of a slab (160 atoms): 106 s on 16 vCPUs (AMD EPYC)."]}